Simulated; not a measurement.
{"formula": "Mg2WO5", "space_group": "Cmcm", "property": "large polarons", "method": {"name": "r²SCAN, by Fröhlich's model and Feynman's solution of it, from the band masses, the Born charges and the vibrations at Γ", "program": "dft", "known_error": "In our tests on six simple semiconductors and halides, the electrons' coupling lay within 20% of the value that follows from measurements in five (listed by Devreese, arXiv:cond-mat/0004497) and was half of it in CuCl (whose measured phonon we took from memory), and holes, edges of d or f bands and compounds of Pb, Bi or Po weren't tested."}, "notes": ["Spin–orbit coupling is left out. Where an edge is made of the levels of W, other than s levels, it can change that carrier's mass severalfold, and the other values change with the mass.", "Masses are in electron masses, at the polar phonons' energy from each band edge, and α is the Fröhlich coupling. The model leaves out short-range forces, which can trap a carrier whatever its α.", "Here k is in the reciprocal vectors of the cell that is given.", "The remaining notes are on the crystal's structure and ground state.", "The gap in r²SCAN is typically 20 to 30% too narrow, by our tests."], "caution": "Some of these results are doubtful; see the notes after them.", "structure": {"cell": {"a": 3.804, "b": 10.061, "c": 10.006}, "sites": [["Mg", "8f", 0, 0.1426, 0.0576], ["W", "4c", 0, 0.8223, 0.25], ["O", "4c", 0, 0.2838, 0.25], ["O", "8f", 0, 0.0446, 0.6243], ["O", "8f", 0, 0.2995, 0.5947]], "relaxed_in": "r²SCAN", "starting_structure": "a calculated one from the Alexandria database"}, "values": {"electron_frohlich_coupling": 5.19, "electron_polaron_binding_meV": 297, "electron_polaron_mass_m_e": null, "hole_frohlich_coupling": 6.04, "hole_polaron_binding_meV": null, "hole_polaron_mass_m_e": null, "mean_longitudinal_polar_phonon_meV": 53}, "ground_state": {"method": "r²SCAN", "program": "dft", "energy_above_hull_meV_per_atom": 74, "magnetic_order": "none"}, "notes_on_the_results": {"notes": ["ε∞ is 3.86 and ε₀ is too large to be sure of, and 1/ε∞ − 1/ε₀, as a mean over directions, is 0.242. The longitudinal polar modes that screen most lie between 13 and 111 meV. One mean stands for them only roughly.", "Electrons, at the zone-boundary point k = (0, 1, 0): the conductivity mass is 1.4, and α uses ⟨√m⟩² = 1.5. Summed over the polar modes, α is 5.19, and with a mean phonon of 53 meV the length √(ħ/2mω) is 7.0 Å. The polaron is bound by 297 meV, and its mass is 7.8. With the band's anisotropy, the coupling is taken to add to the polaron's mass as α = 5.69 would in a round band. The polaron's mass counts as no value, since at so strong a coupling it rises steeply with any error in α, and the carrier may trap itself.", "Holes, at Γ: the conductivity mass is 1.9, and α uses ⟨√m⟩² = 2.0. Summed over the polar modes, α is 6.04, and with a mean phonon of 54 meV the length √(ħ/2mω) is 5.9 Å. The polaron is bound by 366 meV, and its mass is 23. With the band's anisotropy, the coupling is taken to add to the polaron's mass as α = 6.82 would in a round band. By direction and band, the masses run from about 1.3 to 5.5 or more, so one mass stands for them only roughly. The polaron's binding and mass count as no value, since so strongly coupled a carrier may well trap itself and hop, which a large polaron's model doesn't describe.", "The lowest vibration at Γ, at 12 cm⁻¹, is too near zero to tell whether the crystal would distort."]}, "run_times": {"this_property": ["r²SCAN DFPT Γ-point phonons, permittivity and Born charges with their ground state (16 atoms, 48 k-points, further k-points of its own for the field's response): 79 s on 4 vCPUs (Intel Xeon 6975P-C).", "r²SCAN DFPT Γ-point phonons with their ground state (16 atoms, 180 k-points): 47 s on 16 vCPUs (AMD EPYC).", "r²SCAN single point with band energies, 2 runs (16 atoms, 48 k-points, bands at 56 k-points): 15 to 16 s each on 4 vCPUs (AMD EPYC).", "Together these used 20 vCPU-minutes."]}}